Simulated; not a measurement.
{"formula": "Cs3SbTe4", "space_group": "I-43m", "property": "orbital make-up of the electronic states", "method": {"name": "r²SCAN+rVV10, with Löwdin's projections of the states", "program": "our DFT code", "known_error": "In our tests on 61 crystals, our DFT code and VASP agreed within 0.05 eV on a centre and 1 point on a share nine times in ten, but another choice of orbitals often changes a share by 10 to 60% of itself, and typically moves a centre by 0.1 eV, or by 0.3 for an early metal's d and 0.7 for a metal's p."}, "notes": ["Our DFT code projects the states on free atoms' orbitals, made orthogonal by Löwdin's method, and our own script averages over energy, so counts and shares are approximate.", "A shell's centre is the mean energy of the middle 80% of its filled states, over all its element's atoms, and its marks are the means around their 10% and 90% points. Its count includes its share of the bonds, so a formally empty shell has one too.", "Energies are from the valence-band top, and states are counted down to −17 eV. A shell may have gaps between its marks, so its centre is a mean and needn't be a level. Weight in a distant band can pull a mark far out, and the centre too.", "The shares of the highest filled and the lowest empty state are means over any states that are degenerate with them. Those within 0.3 eV can differ, since a flatter band nearby can outweigh that state.", "The rest of the states lies in shells that aren't named, such as most elements' outer s, or in no orbital, as between the atoms. Most metals' empty p shells aren't projected on, so their neighbours' counts and shares take in part of that weight.", "The empty d shell of Cs isn't projected on, so the other atoms' shares take in part of that weight.", "These states are calculated without spin–orbit coupling, which would split Cs 5p, Sb 5p and Te 5p.", "The remaining notes are on the crystal's structure and ground state.", "Without spin–orbit coupling, a narrow gap in r²SCAN+rVV10 of a compound of Sb, Te, Hg or Tl can be too wide as well as too narrow.", "With spin–orbit coupling a gap in r²SCAN+rVV10 is usually too narrow, so it needn't be nearer the real one than the gap without."], "values": {"filled_shells": {"Cs 5p": {"electrons_per_atom": 6.0, "centre_eV": -7.98, "lower_mark_eV": -8.2, "upper_mark_eV": -7.7}, "Sb 5s": {"electrons_per_atom": 1.5, "centre_eV": -9.73, "lower_mark_eV": -11.7, "upper_mark_eV": -7.1}, "Sb 5p": {"electrons_per_atom": 2.9, "centre_eV": null, "lower_mark_eV": null, "upper_mark_eV": -2.7}, "Te 5s": {"electrons_per_atom": 1.8, "centre_eV": -9.66, "lower_mark_eV": -11.1, "upper_mark_eV": -6.5}, "Te 5p": {"electrons_per_atom": 4.7, "centre_eV": -0.91, "lower_mark_eV": -3.4, "upper_mark_eV": -0.2}}, "shares_within_0.3_eV_of_the_valence_band_top_percent": {"Te 5p": 96, "the rest": 4}, "shares_within_0.3_eV_of_the_conduction_band_bottom_percent": {"Te 5p": 70, "Sb 5s": 22, "Sb 5p": 1, "the rest": 7}, "shares_of_the_highest_filled_state_percent": {"Te 5p": 98, "the rest": 2}, "shares_of_the_lowest_empty_state_percent": {"Te 5p": 68, "Sb 5s": 23, "the rest": 9}}, "structure": {"cell": {"a": 9.061}, "sites": [["Cs", "6b", 0, 0.5, 0.5], ["Sb", "2a", 0, 0, 0], ["Te", "8c", 0.1752, 0.1752, 0.1752]], "relaxed_in": "r²SCAN+rVV10", "starting_structure": "a calculated one from the Alexandria database"}, "ground_state": {"method": "r²SCAN+rVV10", "program": "our DFT code", "energy_above_hull_meV_per_atom": 37, "magnetic_order": "none"}, "notes_on_the_results": {"notes": ["Part of Sb 5p lies far down, among the s bands, which pull its lower mark down to −10.0 eV, and can pull its centre too, which comes out at −3.85 eV, so neither is given as a value.", "The highest energy at which Cs 5p holds most of the states is −7.72 eV, and the next band begins 0.30 eV above that."]}, "run_times": {"this_property": ["Our DFT code, r²SCAN+rVV10 single point with density of states (8 atoms, 4×4×4 k-mesh, 9×9×9 k-mesh for the density of states): 27 s on 16 vCPUs (Intel Xeon)."]}}